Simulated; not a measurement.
{"formula": "TaPd5Al4", "space_group": "P4/mmm", "property": "orbital make-up of the electronic states", "method": {"name": "r²SCAN, with Löwdin's projections of the states", "program": "our DFT code", "known_error": "In our tests on 61 crystals, our DFT code and VASP agreed within 0.05 eV on a centre and 1 point on a share nine times in ten, but another choice of orbitals often changes a share by 10 to 60% of itself, and typically moves a centre by 0.1 eV, or by 0.3 for an early metal's d and 0.7 for a metal's p."}, "notes": ["Our DFT code projects the states on free atoms' orbitals, made orthogonal by Löwdin's method, and our own script averages over energy, so counts and shares are approximate.", "A shell's centre is the mean energy of the middle 80% of its filled states, over all its element's atoms, and its marks are the means around their 10% and 90% points. Its count includes its share of the bonds, so a formally empty shell has one too.", "Energies are from the Fermi level, and states are counted down to −12 eV, or −17 for Ta 5d and Al 3p. A shell may have gaps between its marks, so its centre is a mean and needn't be a level. Weight in a distant band can pull a mark far out, and the centre too.", "Densities of states are of both spins, and are converged to about 5%, except beside narrow peaks and in dips. Those at the Fermi level are averaged over about 0.1 eV, so beside a steep edge they take in its tail.", "The rest of the states lies in shells that aren't named, such as most elements' outer s, or in no orbital, as between the atoms. Most metals' empty p shells aren't projected on, so their neighbours' counts and shares take in part of that weight.", "These states are calculated without spin–orbit coupling, which would split Ta 5d."], "values": {"filled_shells": {"Ta 5d": {"electrons_per_atom": 3.9, "centre_eV": -2.26, "lower_mark_eV": -5.3, "upper_mark_eV": -0.3}, "Pd 4d": {"electrons_per_atom": 9.3, "centre_eV": -4.19, "lower_mark_eV": -6.0, "upper_mark_eV": -2.4}, "Al 3p": {"electrons_per_atom": 2.2, "centre_eV": -4.4, "lower_mark_eV": -8.1, "upper_mark_eV": -0.7}}, "states_at_the_fermi_level_per_eV_per_atom": 0.41, "mean_states_per_eV_per_atom_in_ranges_from_the_fermi_level": {"−1.5 to 0 eV": 0.44, "−0.3 to 0 eV": 0.42, "0 to 0.3 eV": 0.46, "0 to 1.5 eV": 0.34}, "shares_at_the_fermi_level_percent": {"Pd 4d": 29, "Ta 5d": 27, "Al 3p": 27, "the rest": 17}, "states_at_the_fermi_level_per_eV_per_atom_of_its_element": {"Ta 5d": 1.12, "Pd 4d": 0.24, "Al 3p": 0.28}}, "structure": {"cell": {"a": 2.967, "c": 16.533}, "sites": [["Ta", "1a", 0, 0, 0], ["Pd", "1d", 0.5, 0.5, 0.5], ["Pd", "2h", 0.5, 0.5, 0.1181], ["Pd", "2h", 0.5, 0.5, 0.307], ["Al", "2g", 0, 0, 0.2107], ["Al", "2g", 0, 0, 0.4037]], "relaxed_in": "r²SCAN", "starting_structure": "a calculated one from the Alexandria database"}, "ground_state": {"method": "r²SCAN", "program": "our DFT code", "energy_above_hull_meV_per_atom": 61, "magnetic_order": "none"}, "notes_on_the_results": {"notes": ["Within 1.5 eV of the Fermi level the density of states, per eV and atom and averaged over about 0.1 eV, is highest (0.60) at −0.75 eV. It stays above half of that from −1.38 to +1.03 eV. Within 1.5 eV of the Fermi level it is lowest (0.20) at the upper end of that range."]}, "run_times": {"this_property": ["Our DFT code, r²SCAN single point with density of states (10 atoms, 432 k-points, 1,936-point k-mesh for the density of states): 15 s on 16 vCPUs (AMD EPYC)."]}}